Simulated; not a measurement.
{"formula": "Ag2ScSn3Te6", "space_group": "C2/m", "property": "relaxed structure and formation energy", "method": {"name": "r²SCAN+rVV10", "program": "our DFT code"}, "notes": ["A learned potential took the relaxation's first steps, and DFT finished it. No distortion of lower symmetry was looked for, except any that an order of spins or orbitals brings, so the crystal may be unstable against one.", "The values with spin–orbit coupling rest on a further run, with no atom moved. All the others leave it out. In our tests on six compounds, our DFT code and VASP differed by 0.01 eV per atom on average in the coupling's effect on the formation energy.", "The hull is built from a list of measured and predicted phases of these elements, in the same method. Most of those were relaxed by a learned potential and then loosely by DFT, which in a few left the potential's cell as it was.", "In our tests the cohesive energies of 22 transition metals missed by 0.4 eV per atom on average, and a compound carries its elements' errors in proportion.", "The states at the Fermi level are averaged over about 0.1 eV.", "A label such as Sn1 counts that element's sites, in the structure's order.", "The formation energy is relative to fcc Ag, hcp Sc (ferromagnetic in r²SCAN+rVV10, unlike the real metal; the moments lower that metal by about 40 meV per Sc atom), grey Sn and trigonal Te.", "Our list of phases has no other structure of this formula, so none was compared."], "structure": {"cell": {"a": 7.477, "b": 12.966, "c": 7.481, "beta": 109.53}, "sites": [["Ag", "4g", 0, 0.3295, 0], ["Sc", "2a", 0, 0, 0], ["Sn", "2d", 0, 0.5, 0.5], ["Sn", "4h", 0, 0.1612, 0.5], ["Te", "4i", 0.2491, 0, 0.7633], ["Te", "8j", 0.2414, 0.1623, 0.2316]], "relaxed_in": "r²SCAN+rVV10", "before_relaxation": {"source": "a calculated one from the Alexandria database", "space_group": "C2/m", "cell": {"a": 7.558, "b": 13.118, "c": 7.546, "beta": 109.61}, "sites": [["Ag", "4g", 0, 0.3293, 0], ["Sc", "2a", 0, 0, 0], ["Sn", "2d", 0, 0.5, 0.5], ["Sn", "4h", 0, 0.1602, 0.5], ["Te", "4i", 0.2493, 0, 0.7656], ["Te", "8j", 0.2403, 0.162, 0.2304]]}}, "values": {"formation_energy_eV_per_atom": -0.437, "energy_above_hull_meV_per_atom": 38, "cohesive_energy_eV_per_atom": 3.44, "band_gap_eV": 0.0, "states_at_fermi_level_per_eV_per_atom": 0.25, "unenhanced_sommerfeld_coefficient_mJ_per_K2_per_mol_of_atoms": 0.59, "density_g_per_cm3": 6.72, "volume_Å3_per_atom": 28.48, "magnetic_order": "none", "formation_energy_with_spin_orbit_eV_per_atom": -0.427, "band_gap_with_spin_orbit_eV": 0.0, "states_at_fermi_level_with_spin_orbit_per_eV_per_atom": 0.25, "dimensions_of_bonding": 3, "is_polar": false, "nearest_neighbours_Å": {"Sc–Te": 2.93, "Ag–Te": 2.98, "Sn–Te": 3.04}, "neighbours": {"Ag": "6 Te (2 at 2.98, 2 at 3.00 and 2 at 3.05 Å) [AgTe₆ octahedron, angles 85 to 94°]", "Sc": "6 Te (4 at 2.93 and 2 at 2.97 Å) [ScTe₆ octahedron]", "Sn1": "6 Te (4 at 3.10 and 2 at 3.14 Å) [SnTe₆ octahedron, angles 86 to 94°]", "Sn2": "6 Te (2 at 3.04, 2 at 3.12 and 2 at 3.23 Å) [SnTe₆ octahedron, angles 87 to 93°]", "Te1": "1 Sc at 2.97 Å, 3 Sn (2 at 3.04 and 1 at 3.14 Å) and 2 Ag at 3.05 Å", "Te2": "1 Sc at 2.93 Å, 2 Ag at 2.98 and 3.00 Å and 3 Sn (1 at 3.10, 1 at 3.12 and 1 at 3.23 Å)"}, "lowest_mixture_of_other_formulas": [{"formula": "AgSnTe2", "space_group": "R-3m", "share_of_atoms": 0.5, "formation_energy_eV_per_atom": -0.208, "structure_is_by_analogy": true}, {"formula": "SnTe", "space_group": "Fm-3m", "share_of_atoms": 0.25, "formation_energy_eV_per_atom": -0.283, "structure_is_from": "the Materials Project"}, {"formula": "Sc2Te3", "space_group": "Fddd", "share_of_atoms": 0.208, "formation_energy_eV_per_atom": -1.442, "structure_is_from": "the Materials Project"}, {"formula": "Ag", "share_of_atoms": 0.042}], "energy_above_that_mixture_meV_per_atom": 38}, "notes_on_the_results": {"notes": ["Through its 6 Te, Ag shares edges with 3 Ag, 3 Sc and 6 Sn, and corners with 6 Sn. Through its 6 Te, Sc shares edges with 6 Ag and 6 Sn, and corners with 6 Sn. Through its 6 Te, each Sn shares edges with 4 Ag, 2 Sc and 6 Sn, and corners with 4 Ag and 2 Sc.", "No lower state came from starting with parallel spins."], "on_the_method": {"known_error": "On compounds with a large volume per atom in our tests, it missed measured formation enthalpies by 0.06 eV per atom and volumes by 1.7% on average. Its competing phases and elements may have used any of our builds. Put on one zero, their energies agreed within 0.13 meV per atom in nine of ten, but about one magnetic run in fifty ended in another state."}}, "run_times": {"relaxation_and_ground_state": ["The learned potential PET-MAD, first guess at the structure, which DFT may not use (12 atoms): 10 s on 4 vCPUs (AMD EPYC).", "Our DFT code, r²SCAN+rVV10 single point (12 atoms, 3×3×3 k-mesh, spin-polarised): 18 s on 4 vCPUs (AMD EPYC).", "Our DFT code, r²SCAN+rVV10 single point, 4 runs (12 atoms): from 7 s (96 k-points, light settings) to 19 s (288 k-points) on 16 vCPUs (AMD EPYC), summing to 57 s.", "Our DFT code, r²SCAN+rVV10 relaxation (12 atoms, 5×5×5 k-mesh, 6 steps): 20 s on 16 vCPUs (AMD EPYC).", "Our DFT code, r²SCAN+rVV10 single point with band energies (12 atoms, 135 k-points, bands at 211 k-points): 28 s on 16 vCPUs (AMD EPYC).", "Our DFT code, r²SCAN+rVV10 single point with density of states (12 atoms, 4×4×4 k-mesh, 8×8×8 k-mesh for the density of states): 15 s on 16 vCPUs (AMD EPYC).", "Our DFT code, r²SCAN+rVV10+SOC single point with density of states (12 atoms, 4×4×4 k-mesh, 8×8×8 k-mesh for the density of states): 46 s on 16 vCPUs (AMD EPYC).", "Together these used 46 vCPU-minutes."]}}